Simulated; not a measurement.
{"formula": "Mn2Co2Ir2GaAl", "space_group": "P-4m2", "property": "altermagnetism and spin splitting", "method": {"name": "r²SCAN", "program": "dft", "known_error": "Its classing of a given order agreed with a second analysis for all 137 antiferromagnets in our tests, so it is as sure as the calculated order and structure."}, "notes": ["The values leave out spin–orbit coupling.", "The remaining notes are on the crystal's structure and ground state.", "r²SCAN puts the magnetic metals Cr, Fe and Co too low in energy beside many of their compounds, so one that has been made can seem unstable, most of all where that element is among its competing phases.", "r²SCAN can give a metal moments that are too large, or that the real one lacks, and can choose the wrong order."], "caution": "The crystal's structure or ground state is in some doubt; see the notes after the results.", "structure": {"cell": {"a": 4.194, "c": 5.942}, "sites": [["Mn", "1a", 0, 0, 0], ["Mn", "1c", 0.5, 0.5, 0.5], ["Co", "2g", 0, 0.5, 0.2504], ["Ir", "2g", 0, 0.5, 0.7473], ["Ga", "1b", 0.5, 0.5, 0], ["Al", "1d", 0, 0, 0.5]], "relaxed_in": "r²SCAN", "starting_structure": "a calculated one from the Open Quantum Materials Database"}, "values": {"is_altermagnet": false, "largest_spin_moment_within_a_sphere_μB": 3.61}, "ground_state": {"method": "r²SCAN", "program": "dft", "energy_above_hull_meV_per_atom": 11, "magnetic_order": "antiferromagnetic"}, "notes_on_the_results": {"notes": ["In the calculated order, spins are opposed in 1/4 of the Co–Mn2 pairs at 2.57 Å and in 1/4 of the Co–Mn1 pairs at 2.57 Å. An element's sites are numbered as they come in the structure. The real crystal's pattern can be another.", "It isn't an altermagnet, since a translation takes one spin's atoms to the other's, which makes the two spins' bands the same at every k-point. None of the orders that were searched is one.", "The remaining notes are on the crystal's structure and ground state.", "In its magnetic order, a distortion strains the crystal by up to 0.4% and shifts atoms by up to 0.03 Å, which is averaged out in the structure that is given."]}}